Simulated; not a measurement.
{"formula": "Na4HgTl3", "space_group": "P-4m2", "property": "relaxed structure and formation energy", "method": {"name": "r²SCAN", "program": "our DFT code", "known_error": "On alloys and other crystals with few anions or none in our tests, it missed measured formation enthalpies by 0.05 eV per atom and volumes by 1.5% on average. Its competing phases and elements may have used any of our builds. Put on one zero, their energies agreed within 0.13 meV per atom in nine of ten, but about one magnetic run in fifty ended in another state."}, "notes": ["A learned potential took the relaxation's first steps, and DFT finished it. No distortion of lower symmetry was looked for, except any that an order of spins or orbitals brings, so the crystal may be unstable against one.", "The values with spin–orbit coupling rest on a further run, with no atom moved. All the others leave it out. In our tests on six compounds, our DFT code and VASP differed by 0.01 eV per atom on average in the coupling's effect on the formation energy.", "The hull is built from a list of measured and predicted phases of these elements, in the same method. Most of those were relaxed by a learned potential and then loosely by DFT, which in a few left the potential's cell as it was.", "Without spin–orbit coupling, which lowers free atoms of Tl, Pb, Bi and Po, the cohesive energy is too high.", "The states at the Fermi level are averaged over about 0.1 eV.", "A label such as Na1 counts that element's sites, in the structure's order.", "Our list of phases has no other structure of this formula, so none was compared."], "values": {"formation_energy_eV_per_atom": -0.201, "energy_above_hull_meV_per_atom": 0, "cohesive_energy_eV_per_atom": 1.58, "band_gap_eV": 0.0, "states_at_fermi_level_per_eV_per_atom": 0.23, "unenhanced_sommerfeld_coefficient_mJ_per_K2_per_mol_of_atoms": 0.53, "density_g_per_cm3": 7.38, "volume_Å3_per_atom": 25.48, "magnetic_order": "none", "formation_energy_with_spin_orbit_eV_per_atom": -0.235, "band_gap_with_spin_orbit_eV": 0.0, "states_at_fermi_level_with_spin_orbit_per_eV_per_atom": 0.28, "dimensions_of_bonding": 3, "is_polar": false, "nearest_neighbours_Å": {"Na–Hg": 3.17, "Na–Na": 3.17, "Na–Tl": 3.19, "Tl–Tl": 3.23}, "neighbours": {"Na1": "4 Na at 3.17 Å, 6 Tl (4 at 3.19 and 2 at 3.76 Å) and 4 Hg at 3.68 Å", "Na2": "8 Tl (4 at 3.23 and 4 at 3.68 Å), 4 Na at 3.25 Å and 2 Hg at 3.76 Å", "Na3": "4 Na (2 at 3.17 and 2 at 3.25 Å), 2 Hg at 3.17 Å and 7 Tl (2 at 3.25, 1 at 3.66 and 4 at 3.68 Å)", "Hg": "10 Na (4 at 3.17, 4 at 3.68 and 2 at 3.76 Å) and 4 Tl at 3.19 Å", "Tl1": "4 Tl at 3.23 Å and 10 Na (4 at 3.25, 4 at 3.68 and 2 at 3.76 Å)", "Tl2": "9 Na (4 at 3.19 to 3.23 and 5 at 3.66 to 3.68 Å), 2 Hg at 3.19 Å and 2 Tl at 3.23 Å"}, "lowest_mixture_of_other_formulas": [{"formula": "Na3HgTl2", "space_group": "Imma", "share_of_atoms": 0.75, "formation_energy_eV_per_atom": -0.206, "structure_is_from": "OQMD"}, {"formula": "NaTl", "space_group": "Fd-3m", "share_of_atoms": 0.25, "formation_energy_eV_per_atom": -0.165, "structure_is_from": "the Materials Project"}], "energy_above_that_mixture_meV_per_atom": -5}, "structure": {"cell": {"a": 5.209, "c": 7.513}, "sites": [["Na", "1a", 0, 0, 0], ["Na", "1c", 0.5, 0.5, 0.5], ["Na", "2g", 0, 0.5, 0.2416], ["Hg", "1b", 0.5, 0.5, 0], ["Tl", "1d", 0, 0, 0.5], ["Tl", "2g", 0, 0.5, 0.7538]], "relaxed_in": "r²SCAN", "before_relaxation": {"source": "a calculated one from the Open Quantum Materials Database", "space_group": "P-4m2", "cell": {"a": 5.289, "c": 7.484}, "sites": [["Na", "1a", 0, 0, 0], ["Na", "1c", 0.5, 0.5, 0.5], ["Na", "2g", 0, 0.5, 0.2478], ["Hg", "1b", 0.5, 0.5, 0], ["Tl", "1d", 0, 0, 0.5], ["Tl", "2g", 0, 0.5, 0.7551]]}}, "notes_on_the_results": {"notes": ["The formation energy is relative to bcc Na, solid Hg and hcp Tl.", "The relaxed crystal is itself among the listed phases, one from OQMD.", "No moments survive from a start with parallel spins."]}, "run_times": {"relaxation_and_ground_state": ["The learned potential PET-MAD, first guess at the structure, which DFT may not use (8 atoms): 11 s on 4 vCPUs (AMD EPYC).", "Our DFT code, r²SCAN single point, 4 runs (8 atoms): from 9 s (75 k-points, spin-polarised) to 22 s (150 k-points, spin-polarised, light settings) on 4 vCPUs (Intel Xeon), summing to 51 s.", "Our DFT code, r²SCAN relaxation (8 atoms, 245 k-points, 4 steps): 15 s on 4 vCPUs (Intel Xeon).", "Our DFT code, r²SCAN single point with band energies (8 atoms, 216 k-points, bands at 123 k-points): 13 s on 16 vCPUs (Intel Xeon).", "Our DFT code, r²SCAN single point with density of states (8 atoms, 108 k-points, 864-point k-mesh for the density of states): 13 s on 4 vCPUs (Intel Xeon).", "Our DFT code, r²SCAN+SOC single point with density of states (8 atoms, 108 k-points, 864-point k-mesh for the density of states): 10 s on 16 vCPUs (AMD EPYC).", "Together these used 12 vCPU-minutes."]}}